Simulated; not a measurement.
{"formula": "TmNi2Ge2", "space_group": "I4/mmm", "property": "Bader charges", "method": {"name": "r²SCAN, with Bader's analysis of the density", "program": "our DFT code", "known_error": "In our tests on ten compounds of lanthanides with 4f in the core, our DFT code's charge on the lanthanide was 0.03 to 0.08 e higher than VASP's, and no other element's differed by more."}, "notes": ["A Bader charge is not an oxidation state: in a salt it's usually smaller, and in an alloy it also counts how the atoms share the space.", "Our own script averages the atoms' charges, and gives any maximum of the density on a bond between two like atoms of a non-metal or metalloid to those atoms.", "Electrons between the atoms, as in an electride, count as an atom's unless the density has a maximum there.", "The remaining notes are on the crystal's structure and ground state.", "Tm is calculated as trivalent, with its 4f electrons held in the core, so their moment and levels are left out. Its PAW file is pslibrary's, regenerated with an added f projector that was set by agreement with VASP."], "values": {"mean_charges_e": {"Tm": 1.69, "Ni": -0.36, "Ge": -0.48}, "mean_basin_volumes_Å3": {"Tm": 15.3, "Ni": 13.6, "Ge": 17.6}}, "structure": {"cell": {"a": 4.008, "c": 9.662}, "sites": [["Tm", "2a", 0, 0, 0], ["Ni", "4d", 0, 0.5, 0.25], ["Ge", "4e", 0, 0, 0.3719]], "relaxed_in": "r²SCAN", "starting_structure": "a calculated one from the Materials Project"}, "ground_state": {"method": "r²SCAN", "program": "our DFT code", "energy_above_hull_meV_per_atom": 0, "magnetic_order_without_4f_moments": "none"}, "run_times": {"this_property": ["Our DFT code, r²SCAN single point with Bader charges (5 atoms, 1,125 k-points): 13 s on 4 vCPUs (AMD EPYC)."]}}